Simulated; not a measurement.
{"material": "PbHfO₃/LaSc₀.₂₅In₀.₇₅O₃ on PbHfO₃(001)", "family": "junctions of perovskite oxides", "design": {"substrate": "PbHfO3", "face": "001", "first": "PbHfO3", "second": "LaSc0.25In0.75O3"}, "junction": "PbHfO₃/LaSc₀.₂₅In₀.₇₅O₃ on PbHfO₃(001)", "structure": "perovskite", "substrate": "PbHfO₃", "face": "(001)", "method": {"program": "dft", "version": "0.2.0 for most permittivities and relaxations of superlattices", "settings": "PAW at 520 eV. Each layer is relaxed in r²SCAN as a strained bulk crystal. Its band edges are those of a dielectric-dependent hybrid, which is PBE0 with its share of exact exchange set once to the inverse of the layer's electronic permittivity in r²SCAN. r²SCAN adds the shifts from a finer k-mesh and from spin–orbit coupling. The potentials at the atoms of an r²SCAN superlattice line up the two layers, whose middles are held while the interfaces relax, and the barriers are the mean of its two interfaces'."}, "check_against_measurements": {"summary": "The barrier for holes was compared with five measured junctions (Schafranek et al., 2011; Treske et al., 2015; Baniecki et al., 2017; Kim et al., 2019; Hoffmann et al., 2026), which are too few for a verdict. Two of the five are photoemission values that their authors think 0.3 and 0.4 eV too small, and two more junctions were left out since laboratories disagree. Its mean error was 0.58 eV in a value, more than the measured values' mean size of 0.34 eV, and 0.43 eV in a change between two junctions, which beats predicting no change (0.73 eV) only through one of the five. Two barriers calculated as 1.1 eV were measured as 0.16 and 0.30 eV, and one calculated as −0.54 eV as 0.15 eV. HSE06, which hadn't been chosen beforehand, did better on the same five, with 0.37 eV in a value and 0.16 eV in a change. The barrier for electrons did worse than predicting no change, with a mean error of 1.2 eV on six junctions, whose values were derived from valence offsets and gaps, or from tunnelling fits that their authors call underestimates (Kim et al., 2017 and 2019; Cho et al., 2021). Alloys and the gaps are unchecked.", "properties": {"barrier for holes": {"bar": "missed, with too few cases, an error in a change of 0.43 eV, against a bar of 0.35 and 0.73 for predicting no change, and an error in a value of 0.58 eV, against a bar of 0.17", "least_change_taken_as_resolved": "0.75 eV"}}, "failed": {"barrier for electrons": "an error in a change of 0.83 eV, against a bar of 0.13 and 0.27 for predicting no change"}}, "warnings": "An alloy is one small ordered cell, the interfaces are undoped, and the atoms don't vibrate. Whether a layer could be grown, or would relax its strain, separate or take another structure, is untested. Each bulk layer keeps a centre of inversion, so a ferroelectric is calculated unpolarised. The superlattice's free planes can polarise. In five junctions with a titanate, barring their moves in the plane changed the r²SCAN line-up by up to 0.05 eV. Relaxed in the DFT code's r²SCAN, eleven alloys' lattice constants lay from 0.1% below to 0.8% above the interpolated ones, so an alloy's strains can be out by that much. Two B cations in equal amounts are in rock-salt order, whose gap may be far from a random alloy's. The layers share an AO plane at one interface and a BO₂ plane at the other, and the barriers are the mean of the two. Those planes leave no charge even where the cations' valences differ, so any electron gas is left out.", "definitions": "The barrier for electrons is the second layer's conduction edge less the first's, and that for holes is the first's valence edge less the second's. Of the four methods, the last is the result, and the only one that the check against measurements speaks of. The substrate only sets the lattice in the plane. Strain is positive under tension, against a lattice that in an alloy is interpolated linearly between calculated ones.", "barriers_from_the_first_layer_into_the_second_eV": {"r²SCAN": {"electrons": 0.657, "holes": 0.325}, "HSE06": {"electrons": 0.728, "holes": 0.533}, "dielectric-dependent hybrid": {"electrons": 0.839, "holes": 0.749}, "that hybrid with spin–orbit coupling": {"electrons": 1.211, "holes": 0.736}}, "calculated_alignment": "straddling (type I)", "layers": [{"material": "PbHfO₃", "is_an_ordered_model_of_an_alloy": false, "strains_along_the_cell_vectors_in_the_plane_percent": [0.0, 0.0], "principal_strains_in_the_plane_percent": [0.0, 0.0], "strain_along_the_growth_percent": -0.1, "mean_bonds_A": {"Hf–O": 2.089}, "mean_B_O_B_angles_degrees": {"in the plane": 159.4, "across the plane": 159.1}, "electronic_permittivity_r2scan": 5.77, "share_of_exact_exchange": 0.173, "orbitals_of_the_edges_r2scan": {"valence": {"O 2p": 0.765, "Pb 6s": 0.226}, "conduction": {"O 2s": 0.151, "O 2p": 0.065, "Hf 5s": 0.009, "Hf 6s": 0.007, "Hf 5d": 0.074, "Pb 6p": 0.692}}, "gap_eV": {"r²SCAN": 3.124, "HSE06": 3.696, "dielectric-dependent hybrid": 3.843, "that hybrid with spin–orbit coupling": 3.484}, "structure_before_relaxing_A": {"symbols": ["O", "O", "O", "O", "O", "O", "O", "O", "O", "O", "O", "O", "Hf", "Hf", "Hf", "Hf", "Pb", "Pb", "Pb", "Pb"], "cell": [[5.814, 0.0, 0.0], [0.0, 5.814, 0.0], [0.0, 0.0, 8.222]], "positions": [[1.30815, 1.59885, -0.205556], [4.21515, 1.30815, 0.205556], [1.59885, 4.50585, -0.205556], [4.50585, 4.21515, 0.205556], [0.290692, 0.0, 2.0555], [2.616308, 2.907, 2.0555], [1.30815, 1.59885, 4.316556], [4.21515, 1.30815, 3.905444], [1.59885, 4.50585, 4.316556], [4.50585, 4.21515, 3.905444], [-0.290692, 0.0, 6.1665], [3.197692, 2.907, 6.1665], [0.0, 0.0, 0.0], [2.907, 2.907, 0.0], [0.0, 0.0, 4.111], [2.907, 2.907, 4.111], [2.907, 0.0, 2.0555], [0.0, 2.907, 2.0555], [2.907, 0.0, 6.1665], [0.0, 2.907, 6.1665]]}, "structure_after_relaxing_A": {"symbols": ["O", "O", "O", "O", "O", "O", "O", "O", "O", "O", "O", "O", "Hf", "Hf", "Hf", "Hf", "Pb", "Pb", "Pb", "Pb"], "cell": [[5.814, 0.0, 0.0], [0.0, 5.814, 0.0], [0.0, 0.0, 8.213996]], "positions": [[1.283316, 1.622323, 7.927614], [4.190316, 1.284677, 0.286381], [1.623684, 4.529323, 7.927614], [4.530684, 4.191677, 0.286381], [0.377226, 0.03562, 2.053499], [2.529774, 2.94262, 2.053499], [1.283316, 1.622323, 4.393379], [4.190316, 1.284677, 3.820616], [1.623684, 4.529323, 4.393379], [4.530684, 4.191677, 3.820616], [5.436774, -0.03562, 6.160497], [3.284226, 2.87138, 6.160497], [0.0, -0.0, 0.0], [2.907, 2.907, 0.0], [0.0, -0.0, 4.106998], [2.907, 2.907, 4.106998], [2.946276, -0.061024, 2.053499], [-0.039276, 2.845976, 2.053499], [2.867724, 0.061024, 6.160497], [0.039276, 2.968024, 6.160497]]}}, {"material": "LaSc₀.₂₅In₀.₇₅O₃", "is_an_ordered_model_of_an_alloy": true, "strains_along_the_cell_vectors_in_the_plane_percent": [0.03, 0.03], "principal_strains_in_the_plane_percent": [0.03, 0.03], "strain_along_the_growth_percent": -0.06, "mean_bonds_A": {"In–O": 2.166, "Sc–O": 2.113}, "mean_B_O_B_angles_degrees": {"in the plane": 146.2, "across the plane": 143.6}, "electronic_permittivity_r2scan": 4.49, "share_of_exact_exchange": 0.222, "orbitals_of_the_edges_r2scan": {"valence": {"O 2p": 0.926, "In 4d": 0.055, "La 5d": 0.008, "La 4f": 0.008}, "conduction": {"O 2s": 0.233, "O 2p": 0.152, "In 5s": 0.308, "Sc 4s": 0.016, "La 5s": 0.021, "La 6s": 0.223, "La 5d": 0.009, "La 4f": 0.03}}, "gap_eV": {"r²SCAN": 4.105, "HSE06": 4.956, "dielectric-dependent hybrid": 5.431, "that hybrid with spin–orbit coupling": 5.431}, "structure_before_relaxing_A": {"symbols": ["O", "O", "O", "O", "O", "O", "O", "O", "O", "O", "O", "O", "In", "In", "In", "Sc", "La", "La", "La", "La"], "cell": [[5.814, 0.0, 0.0], [0.0, 5.814, 0.0], [0.0, 0.0, 8.218303]], "positions": [[1.30815, 1.59885, -0.205443], [4.21515, 1.30815, 0.205443], [1.59885, 4.50585, -0.205443], [4.50585, 4.21515, 0.205443], [0.290721, 0.0, 2.054576], [2.616279, 2.907, 2.054576], [1.30815, 1.59885, 4.314594], [4.21515, 1.30815, 3.903709], [1.59885, 4.50585, 4.314594], [4.50585, 4.21515, 3.903709], [-0.290721, 0.0, 6.163727], [3.197721, 2.907, 6.163727], [0.0, 0.0, 0.0], [2.907, 2.907, 0.0], [0.0, 0.0, 4.109152], [2.907, 2.907, 4.109152], [2.907, 0.0, 2.054576], [0.0, 2.907, 2.054576], [2.907, 0.0, 6.163727], [0.0, 2.907, 6.163727]]}, "structure_after_relaxing_A": {"symbols": ["O", "O", "O", "O", "O", "O", "O", "O", "O", "O", "O", "O", "In", "In", "In", "Sc", "La", "La", "La", "La"], "cell": [[5.814, 0.0, 0.0], [0.0, 5.814, 0.0], [0.000623, -0.008531, 8.215376]], "positions": [[1.157222, 1.741166, 7.715264], [4.063201, 1.158246, 0.488142], [1.751422, 4.647224, 7.727234], [4.657401, 4.064303, 0.500112], [0.64616, 0.235423, 2.05675], [2.284301, 3.13294, 2.092626], [1.206026, 1.748709, 4.560383], [4.063505, 1.197232, 3.642055], [1.751118, 4.608237, 4.573321], [4.608597, 4.056761, 3.654993], [5.168463, -0.243954, 6.158626], [3.530322, 2.672529, 6.12275], [-0.0, -0.0, -0.0], [2.907, 2.907, -0.0], [0.000311, -0.004265, 4.107688], [2.907311, 2.902735, 4.107688], [2.983218, -0.269122, 2.06891], [-0.061946, 2.642424, 2.076106], [2.831405, 0.260591, 6.146466], [0.062569, 3.163045, 6.139269]]}}], "superlattice": {"thicknesses_A": {"LaSc₀.₂₅In₀.₇₅O₃": 22.6, "PbHfO₃": 26.7}, "atoms_held": [1, 3, 6, 8, 11, 14, 17, 20, 23, 26, 29, 31, 34, 36, 39, 42, 45, 48, 51, 53, 56, 59, 63, 66, 70, 73, 76, 79, 82, 85, 89, 92, 95, 98, 102, 105, 108, 111, 115, 118], "structure_before_relaxing_A": {"symbols": ["O", "O", "O", "O", "O", "O", "O", "O", "O", "O", "O", "O", "O", "O", "O", "O", "O", "O", "O", "O", "O", "O", "O", "O", "O", "O", "O", "O", "O", "O", "O", "O", "O", "In", "In", "In", "In", "In", "In", "In", "In", "Sc", "Sc", "Sc", "La", "La", "La", "La", "La", "La", "La", "La", "La", "La", "La", "O", "O", "O", "O", "O", "O", "O", "O", "O", "O", "O", "O", "O", "O", "O", "O", "O", "O", "O", "O", "O", "O", "O", "O", "O", "O", "O", "O", "O", "O", "O", "O", "O", "O", "O", "O", "O", "O", "O", "Hf", "Hf", "Hf", "Hf", "Hf", "Hf", "Hf", "Hf", "Hf", "Hf", "Hf", "Hf", "Hf", "Pb", "Pb", "Pb", "Pb", "Pb", "Pb", "Pb", "Pb", "Pb", "Pb", "Pb", "Pb", "Pb"], "cell": [[5.814, 0.0, 0.0], [0.0, 5.814, 0.0], [0.001713, -0.02346, 49.287771]], "positions": [[1.158312, 1.726237, 48.787659], [1.157222, 1.741166, 7.715264], [1.157845, 1.732635, 15.93064], [4.063824, 1.149715, 8.703518], [4.064447, 1.141184, 16.918894], [1.752512, 4.632295, 48.799629], [1.751422, 4.647224, 7.727234], [1.752045, 4.638693, 15.94261], [4.658024, 4.055772, 8.715488], [4.658647, 4.047241, 16.930864], [0.64616, 0.235423, 2.05675], [0.646783, 0.226892, 10.272126], [0.647406, 0.218361, 18.487502], [2.284301, 3.13294, 2.092626], [2.284924, 3.124409, 10.308002], [2.285547, 3.115878, 18.523378], [1.206026, 1.748709, 4.560383], [1.206649, 1.740178, 12.775759], [1.207272, 1.731647, 20.991135], [4.063505, 1.197232, 3.642055], [4.064128, 1.188701, 11.857431], [4.064751, 1.18017, 20.072807], [1.751118, 4.608237, 4.573321], [1.751741, 4.599706, 12.788697], [1.752364, 4.591175, 21.004073], [4.608597, 4.056761, 3.654993], [4.60922, 4.04823, 11.870369], [4.609843, 4.039699, 20.085745], [5.168463, 5.570046, 6.158626], [5.169086, 5.561515, 14.374002], [3.530322, 2.672529, 6.12275], [3.530945, 2.663998, 14.338126], [3.531568, 2.655467, 22.553502], [0.0, -0.0, 0.0], [0.000623, 5.805469, 8.215376], [0.001246, 5.796938, 16.430752], [2.907623, 2.898469, 8.215376], [2.908246, 2.889938, 16.430752], [0.000311, 5.809735, 4.107688], [0.000934, 5.801204, 12.323064], [0.001557, 5.792673, 20.53844], [2.907311, 2.902735, 4.107688], [2.907934, 2.894204, 12.323064], [2.908557, 2.885673, 20.53844], [2.983218, 5.544878, 2.06891], [2.983841, 5.536347, 10.284286], [2.984464, 5.527816, 18.499662], [5.752054, 2.642424, 2.076106], [5.752677, 2.633893, 10.291482], [5.7533, 2.625362, 18.506858], [2.831405, 0.260591, 6.146466], [2.832028, 0.25206, 14.361842], [0.062569, 3.163045, 6.139269], [0.063192, 3.154514, 14.354645], [0.063815, 3.145983, 22.570021], [1.285029, 1.598863, 24.359401], [1.285029, 1.598863, 32.573397], [1.285029, 1.598863, 40.787393], [4.192029, 1.261217, 24.932164], [4.192029, 1.261217, 33.14616], [4.192029, 1.261217, 41.360156], [4.190316, 1.284677, 0.286381], [1.625397, 4.505863, 24.359401], [1.625397, 4.505863, 32.573397], [1.625397, 4.505863, 40.787393], [4.532397, 4.168217, 24.932164], [4.532397, 4.168217, 33.14616], [4.532397, 4.168217, 41.360156], [4.530684, 4.191677, 0.286381], [0.378939, 0.01216, 26.699282], [0.378939, 0.01216, 34.913278], [0.378939, 0.01216, 43.127274], [2.531487, 2.91916, 26.699282], [2.531487, 2.91916, 34.913278], [2.531487, 2.91916, 43.127274], [1.285029, 1.598863, 29.039162], [1.285029, 1.598863, 37.253158], [1.285029, 1.598863, 45.467154], [4.192029, 1.261217, 28.466399], [4.192029, 1.261217, 36.680395], [4.192029, 1.261217, 44.894391], [1.625397, 4.505863, 29.039162], [1.625397, 4.505863, 37.253158], [1.625397, 4.505863, 45.467154], [4.532397, 4.168217, 28.466399], [4.532397, 4.168217, 36.680395], [4.532397, 4.168217, 44.894391], [5.438487, 5.75492, 22.592284], [5.438487, 5.75492, 30.80628], [5.438487, 5.75492, 39.020276], [5.438487, 5.75492, 47.234272], [3.285939, 2.84792, 30.80628], [3.285939, 2.84792, 39.020276], [3.285939, 2.84792, 47.234272], [0.001713, 5.79054, 24.645783], [0.001713, 5.79054, 32.859779], [0.001713, 5.79054, 41.073775], [2.908713, 2.88354, 24.645783], [2.908713, 2.88354, 32.859779], [2.908713, 2.88354, 41.073775], [2.907, 2.907, 0.0], [0.001713, 5.79054, 28.752781], [0.001713, 5.79054, 36.966777], [0.001713, 5.79054, 45.180773], [2.908713, 2.88354, 28.752781], [2.908713, 2.88354, 36.966777], [2.908713, 2.88354, 45.180773], [2.947989, 5.729516, 26.699282], [2.947989, 5.729516, 34.913278], [2.947989, 5.729516, 43.127274], [5.776437, 2.822516, 26.699282], [5.776437, 2.822516, 34.913278], [5.776437, 2.822516, 43.127274], [2.869437, 0.037564, 22.592284], [2.869437, 0.037564, 30.80628], [2.869437, 0.037564, 39.020276], [2.869437, 0.037564, 47.234272], [0.040989, 2.944564, 30.80628], [0.040989, 2.944564, 39.020276], [0.040989, 2.944564, 47.234272]]}, "structure_after_relaxing_A": {"symbols": ["O", "O", "O", "O", "O", "O", "O", "O", "O", "O", "O", "O", "O", "O", "O", "O", "O", "O", "O", "O", "O", "O", "O", "O", "O", "O", "O", "O", "O", "O", "O", "O", "O", "In", "In", "In", "In", "In", "In", "In", "In", "Sc", "Sc", "Sc", "La", "La", "La", "La", "La", "La", "La", "La", "La", "La", "La", "O", "O", "O", "O", "O", "O", "O", "O", "O", "O", "O", "O", "O", "O", "O", "O", "O", "O", "O", "O", "O", "O", "O", "O", "O", "O", "O", "O", "O", "O", "O", "O", "O", "O", "O", "O", "O", "O", "O", "Hf", "Hf", "Hf", "Hf", "Hf", "Hf", "Hf", "Hf", "Hf", "Hf", "Hf", "Hf", "Hf", "Pb", "Pb", "Pb", "Pb", "Pb", "Pb", "Pb", "Pb", "Pb", "Pb", "Pb", "Pb", "Pb"], "cell": [[5.814, 0.0, 0.0], [0.0, 5.814, 0.0], [0.001713, -0.02346, 49.287771]], "positions": [[1.164085, 1.794196, 49.11821], [1.157222, 1.741166, 7.715264], [1.157558, 1.732567, 15.922455], [4.063824, 1.149715, 8.703518], [4.056582, 1.134598, 16.921668], [1.846726, 4.663437, 49.117851], [1.751422, 4.647224, 7.727234], [1.751116, 4.63762, 15.943763], [4.658024, 4.055772, 8.715488], [4.655052, 4.051178, 16.944613], [0.599846, 0.200379, 2.092872], [0.646783, 0.226892, 10.272126], [0.640055, 0.21846, 18.476815], [2.348998, 3.082798, 2.075813], [2.284924, 3.124409, 10.308002], [2.300621, 3.104991, 18.516334], [1.20166, 1.756831, 4.551377], [1.206649, 1.740178, 12.775759], [1.105167, 1.807983, 20.899429], [4.059507, 1.19864, 3.666431], [4.064128, 1.188701, 11.857431], [4.049099, 1.173744, 20.094857], [1.762995, 4.61431, 4.557413], [1.751741, 4.599706, 12.788697], [1.705079, 4.557622, 20.922097], [4.610999, 4.047101, 3.679873], [4.60922, 4.04823, 11.870369], [4.603717, 4.029013, 20.146551], [5.16823, 5.567775, 6.167389], [5.169086, 5.561515, 14.374002], [3.52998, 2.670801, 6.130639], [3.530945, 2.663998, 14.338126], [3.429686, 2.842342, 22.603746], [0.008373, -0.061022, 0.01843], [0.000623, 5.805469, 8.215376], [-0.003276, 5.800345, 16.428681], [2.907623, 2.898469, 8.215376], [2.911365, 2.88627, 16.428684], [-0.01099, 5.805925, 4.125333], [0.000934, 5.801204, 12.323064], [0.000405, 5.802344, 20.528014], [2.922862, 2.905387, 4.12317], [2.907934, 2.894204, 12.323064], [2.875167, 2.853734, 20.537681], [2.956728, 5.567052, 2.085927], [2.983841, 5.536347, 10.284286], [2.974763, 5.514456, 18.501668], [5.768894, 2.632612, 2.086998], [5.752677, 2.633893, 10.291482], [5.759871, 2.633465, 18.525539], [2.830749, 0.260276, 6.148562], [2.832028, 0.25206, 14.361842], [0.061822, 3.159821, 6.140715], [0.063192, 3.154514, 14.354645], [0.019602, 3.135606, 22.515098], [1.233242, 1.639576, 24.24638], [1.285029, 1.598863, 32.573397], [1.305242, 1.595278, 40.780668], [4.178012, 1.264976, 24.920371], [4.192029, 1.261217, 33.14616], [4.261128, 1.343907, 41.363081], [4.121797, 1.298181, 0.517553], [1.524246, 4.428535, 24.274651], [1.625397, 4.505863, 32.573397], [1.606269, 4.503357, 40.78019], [4.532153, 4.151827, 24.888382], [4.532397, 4.168217, 33.14616], [4.462311, 4.251439, 41.358822], [4.528874, 4.125401, 0.547259], [0.308265, -0.146896, 26.687518], [0.378939, 0.01216, 34.913278], [0.377121, 0.106134, 43.121741], [2.590797, 2.750079, 26.684858], [2.531487, 2.91916, 34.913278], [2.541157, 3.011936, 43.124875], [1.358126, 1.522292, 29.047724], [1.285029, 1.598863, 37.253158], [1.327681, 1.585348, 45.418335], [4.201672, 1.265182, 28.499349], [4.192029, 1.261217, 36.680395], [4.323227, 1.411949, 44.869157], [1.545906, 4.427648, 29.04509], [1.625397, 4.505863, 37.253158], [1.598007, 4.496802, 45.426222], [4.510451, 4.181574, 28.498422], [4.532397, 4.168217, 36.680395], [4.405754, 4.312024, 44.892222], [5.351902, 5.607457, 22.63221], [5.433684, 5.706649, 30.807302], [5.438487, 5.75492, 39.020276], [5.479833, 5.998579, 47.214462], [3.285881, 2.78422, 30.804806], [3.285939, 2.84792, 39.020276], [3.219005, 3.008181, 47.261819], [-0.005273, 5.865351, 24.626763], [0.001713, 5.79054, 32.859779], [-0.001669, 5.778975, 41.068459], [2.902789, 2.924963, 24.601695], [2.908713, 2.88354, 32.859779], [2.910688, 2.874298, 41.069413], [2.889399, 2.875686, 0.025176], [0.009279, 5.833615, 28.761863], [0.001713, 5.79054, 36.966777], [0.001143, 5.74433, 45.1699], [2.901087, 2.932518, 28.752701], [2.908713, 2.88354, 36.966777], [2.913225, 2.847235, 45.167269], [2.988406, 6.025532, 26.717393], [2.947989, 5.729516, 34.913278], [2.946184, 5.574075, 43.126738], [5.756635, 3.122361, 26.68312], [5.776437, 2.822516, 34.913278], [5.769862, 2.65503, 43.126718], [2.865664, 0.085028, 22.475943], [2.879839, 0.150754, 30.802699], [2.869437, 0.037564, 39.020276], [2.862637, -0.233898, 47.210427], [0.041871, 3.041232, 30.804433], [0.040989, 2.944564, 39.020276], [0.039417, 2.605254, 47.208881]]}}, "run_times": ["r²SCAN relaxation of a strained layer in the DFT code, 4 runs (20 atoms): 68 to 146 s each on 16 vCPUs (AMD EPYC, Intel Xeon).", "r²SCAN bands and permittivity of a strained layer in the DFT code, 2 runs (20 atoms): 90 to 128 s each on 16 vCPUs (AMD EPYC, Intel Xeon).", "r²SCAN, HSE06, dielectric-dependent hybrid and spin–orbit levels of a strained layer in the DFT code, 2 runs (20 atoms): 195 to 558 s each on 16 vCPUs (AMD EPYC, Intel Xeon).", "r²SCAN relaxation of the superlattice (120 atoms): 373 s on 16 vCPUs (AMD EPYC)."]}